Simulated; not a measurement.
{"formula": "BaSn", "space_group": "I4_1/amd", "property": "orbital make-up of the electronic states", "method": {"name": "r²SCAN, with Löwdin's projections of the states", "program": "our DFT code", "known_error": "In our tests on 61 crystals, our DFT code and VASP agreed within 0.05 eV on a centre and 1 point on a share nine times in ten, but another choice of orbitals often changes a share by 10 to 60% of itself, and typically moves a centre by 0.1 eV, or by 0.3 for an early metal's d and 0.7 for a metal's p."}, "notes": ["Our DFT code projects the states on free atoms' orbitals, made orthogonal by Löwdin's method, and our own script averages over energy, so counts and shares are approximate.", "A shell's centre is the mean energy of the middle 80% of its filled states, over all its element's atoms, and its marks are the means around their 10% and 90% points. Its count includes its share of the bonds, so a formally empty shell has one too.", "Energies are from the Fermi level, and states are counted down to −17 eV. A shell may have gaps between its marks, so its centre is a mean and needn't be a level. Weight in a distant band can pull a mark far out, and the centre too.", "Densities of states are of both spins, and are converged to about 5%, except beside narrow peaks and in dips. Those at the Fermi level are averaged over about 0.1 eV, so beside a steep edge they take in its tail.", "The rest of the states lies in shells that aren't named, such as most elements' outer s, or in no orbital, as between the atoms. Most metals' empty p shells aren't projected on, so their neighbours' counts and shares take in part of that weight.", "The empty d shell of Ba is projected on for the shares, and not for the counts.", "The d shell of Ba is wide enough to take in part of the neighbours' states, so its weight at the Fermi level can be too high.", "These states are calculated without spin–orbit coupling, which would split Ba 5p and Sn 5p."], "structure": {"origin_choice": 2, "cell": {"a": 5.044, "c": 25.319}, "sites": [["Ba", "8e", 0, 0.25, 0.0674], ["Sn", "8e", 0, 0.25, 0.2153]], "relaxed_in": "r²SCAN", "starting_structure": "a calculated one from the Alexandria database"}, "values": {"filled_shells": {"Ba 5p": {"electrons_per_atom": 6.0, "centre_eV": -14.29, "lower_mark_eV": -14.5, "upper_mark_eV": -14.1}, "Sn 5s": {"electrons_per_atom": 1.6, "centre_eV": -7.1, "lower_mark_eV": -8.5, "upper_mark_eV": -4.7}, "Sn 5p": {"electrons_per_atom": 3.5, "centre_eV": -1.78, "lower_mark_eV": -5.1, "upper_mark_eV": -0.8}}, "states_at_the_fermi_level_per_eV_per_atom": 0.23, "mean_states_per_eV_per_atom_in_ranges_from_the_fermi_level": {"−1.5 to 0 eV": 0.66, "−0.3 to 0 eV": 0.18, "0 to 0.3 eV": 0.69, "0 to 1.5 eV": 0.76}, "shares_at_the_fermi_level_percent": {"Sn 5p": 43, "Ba 5d": 37, "Sn 5s": 9, "the rest": 10}, "states_at_the_fermi_level_per_eV_per_atom_of_its_element": {"Ba 5d": 0.17, "Sn 5s": 0.043, "Sn 5p": 0.2}}, "ground_state": {"method": "r²SCAN", "program": "our DFT code", "energy_above_hull_meV_per_atom": 36, "magnetic_order": "none"}, "notes_on_the_results": {"notes": ["Within 1.5 eV of the Fermi level the density of states, per eV and atom and averaged over about 0.1 eV, is highest (1.28) at −1.25 eV. It stays above half of that from −1.53 to −0.83 eV, which reaches beyond those 1.5 eV. Within 1.5 eV of the Fermi level it is lowest (0.16) at −0.20 eV.", "The remaining notes are on the crystal's structure and ground state.", "The crystal lies 36 meV per atom above another structure of this formula, a measured one (COD 2311052) in space group Cmcm."]}, "run_times": {"this_property": ["Our DFT code, r²SCAN single point with density of states, 2 runs (8 atoms, 7×7×7 k-mesh, 13×13×13 k-mesh for the density of states): 30 to 33 s each on 16 vCPUs (AMD EPYC).", "Of these, the runs added for the analysis of the shells (methods run: r²SCAN) used 8.0 vCPU-minutes.", "Of these, the runs added for the analysis of the Fermi level (methods run: r²SCAN) used 8.8 vCPU-minutes.", "A calculation may also rest on runs that weren't added for it."]}}